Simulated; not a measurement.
{"fragment": "CHOH", "formula": "CH2O", "covered_by": "hfac*, 2 in the cell, or 1.3 a nm²", "abbreviations": {"hfac": "hexafluoroacetylacetonate, C5HO2F6"}, "face": "Ru(0001)", "about": "Part of a network of reactions for the thermal atomic layer deposition of Ru on itself. The slab was cut from the crystal at rev-vdW-DF2's lattice (a = 2.711, c = 4.276 Å), and is 6.4 Å thick, with its lowest 50% of atoms held. In rev-vdW-DF2's tests of this slab with Cl, CO and an adatom, a finer k-mesh than the energies' moved an energy of adsorption by up to 0.01 eV (0.5%), a wider cell (where the site was the same) by 0.01 eV (0.6%), and more held layers by 0.07 eV (3.3%), where the percentages are of those energies' mean size.", "method": "Plane-wave PAW DFT in our DFT code. rev-vdW-DF2 made the structures and vibrations, from starts that learned potentials proposed, and r²SCAN+rVV10, optB88-vdW and RPBE are single points on those structures. optB88-vdW is close kin to rev-vdW-DF2, so their agreement shows little. RPBE has no dispersion, so it binds large fragments too weakly, to the slab and to each other. A star marks what is adsorbed. Energies are electronic, with no zero-point energy unless they say so. PET-MAD ran with D3 dispersion. The slab is Ru100, with its lowest 50 atoms held, in a cell of 1.59 nm² by 25 Å, with a dipole correction. Its k-mesh is 2×2 shifted for structures and 3×3 shifted for energies, which are extrapolated from a Gaussian smearing of 0.2 eV. Each energy had a search for lower electronic states. rev-vdW-DF2's also tested for a magnet, and the other methods have spin only where it found one. In a bond or a structure the slab's atoms are marked (s) and the layer's (l), and z is from the slab's highest atom under the layer alone. Atoms count as bonded within 1.22 times the sum of their covalent radii plus 0.1 Å, and hollows of different stacking aren't told apart. Wavenumbers are with the slab held still, so by the reduced mass the stretch of a bond to one of its atoms is too low, by up to about half where that atom is much the lighter. The layer is held still too, so the stretch of a heavy atom's bond to one of its light atoms can be several times too low. The layer's copies are spectators, and whatever the equation names is added to them. Every structure has that same count, which stay whole on the slab but are arranged anew, and its energy is taken against the layer alone, as its own search arranged it, which needn't be the lowest way. What is added can squeeze the spectators into the rest of a small cell, which can cost more than on a wide face at this coverage. Only a metal atom that is added, bare or in a complex, may bond to spectators, and not if one of its ligands is their like. Any other bond to one counts as another species, and so as another step. Whether such a layer would form, or last at a process's temperature, isn't tested here.", "the_layer_alone_in_rev-vdW-DF2": {"copies_by_their_bonds": {"C to 1 Ru (×2); C to 2 Ru; O to 2 Ru (×2)": 2}}, "known_errors": ["Against 9 binding energies of H, O and small molecules on Ru, Rh and Ir, derived from measurements, the mean absolute error was 0.33 eV (29% of the mean size) in rev-vdW-DF2, 0.49 (43%) in r²SCAN+rVV10, 0.33 (29%) in optB88-vdW and 0.29 (25%) in RPBE. In rev-vdW-DF2, all of them were too strong. RPBE's error is mostly that of NH₃ and two alkanes, which it binds too weakly or not at all. In rev-vdW-DF2, 7 differences between them of over 0.2 eV (0.61 on average) were 25% off, and 100% had the right sign. So rev-vdW-DF2 missed our pass mark (0.2 eV and 25%, with differences under 50% off and 85% right in sign). Trends between faces are barely tested. No measured case had a halogen, a precursor or a large ligand, or was on Mo or a compound.", "That check is of clean faces. Among spectators only two values were checked, water's binding among O on Ru and CO's barrier to burning among O on Rh (with 0.44 of a layer, against the measured 0.5), and the mean absolute error was 0.18 eV (20% of the mean size) in rev-vdW-DF2, 0.33 (37%) in r²SCAN+rVV10, 0.18 (21%) in optB88-vdW and 0.27 (30%) in RPBE. These are too few for a pass.", "A lower arrangement may exist. A fragment that is no step's reactant has seldom had such a start.", "Of 161 random states and tops on covered faces, a search twice as long from another seed found one lower by over 0.1 eV for 29 (18%), by 1.12 eV at most, and only a higher one for 25. It found one for 1 of the 2 that had none.", "In 14 random cases with no spin in the narrower cells, VASP's r²SCAN+rVV10 gave the saddles' heights over their two ends within 0.008 eV of this program's on average (1.0% of their mean size), and 0.04 eV at worst."], "search": "The learned potential PET-MAD relaxed 73 starts, and then 32 changes to the lowest. Some were set aside, as it broke up (1 start). Another learned potential relaxed the lowest again. DFT relaxed 4 of the proposed structures.", "reaction": "CH4(g) + H2O(g) → CHOH* + 2 H2(g)", "its_energy_eV": {"covered": {"rev-vdW-DF2": 0.97, "r²SCAN+rVV10": 1.05, "optB88-vdW": 0.98, "RPBE": 1.9, "range": "0.93 eV, 76% of their mean size (0.08 eV without RPBE)", "signs": "agree"}}, "in_rev-vdW-DF2": {"bonded": "C to 2 Ru; O to 1 Ru", "bonds_to_the_slab_Å": {"C1–Ru(s)": [2.08, 2.08], "O3–Ru(s)": [2.2]}, "own_bonds_Å": {"C1–H2": 1.1, "C1–O3": 1.46, "O3–H4": 0.99}, "bader_charge_e": -0.31, "bader_charges_e": {"C1": 0.04, "H2": 0.08, "O3": -1.02, "H4": 0.59}, "work_function_eV": {"the_layer_alone": 5.59, "with_it": 5.47}, "wavenumbers_cm-1": "186 195 342 381 534 606 667 825 1092 1204 2942 3429", "to_the_nearest_spectators_Å": ["H4–O(l) 2.18", "H2–O(l) 2.65"], "structure_Å": "C1 0.00 0.00 1.53; H2 -0.64 -0.28 2.38; O3 1.22 0.66 1.99; H4 1.02 1.54 2.39; Ru(s) 0.37 -1.35 -0.01; Ru(s) -0.92 0.92 -0.10; Ru(s) 1.75 0.94 -0.13; O(l) 1.74 3.45 1.63; O(l) -3.19 -0.32 1.65"}, "notes": ["So that value says nothing of the layer's effect, and isn't given."], "run_times": ["a search for a fragment's layers with the learned potential PET-MAD (212 atoms): 6,185 s on 16 vCPUs (AMD EPYC).", "anneals by molecular dynamics, and relaxations with a learned potential, and not DFT (128 atoms): 89 s on one shared H100.", "relaxations with a learned potential, and not DFT, 2 runs (128 to 132 atoms): 2 s each on one shared H100.", "rev-vdW-DF2 relaxation of a slab in our DFT code, 8 runs (128 to 132 atoms): 179 to 630 s each on 16 vCPUs (AMD EPYC, Intel Xeon).", "a run of our DFT code that needed more memory (128 atoms): 363 s on 16 vCPUs (AMD EPYC).", "rev-vdW-DF2 single point on a slab in our DFT code, with a search for lower electronic states (128 atoms): 447 s on 32 vCPUs (AMD EPYC).", "a search for a fragment's poses with the learned potential PET-MAD (104 atoms): 357 s on 16 vCPUs (Intel Xeon).", "a search for a fragment's poses among spectators with the learned potential PET-MAD (132 atoms): 583 s on 16 vCPUs (AMD EPYC).", "rev-vdW-DF2 single point on a slab in our DFT code, with a search for lower electronic states, 3 runs (128 to 132 atoms): 69 to 1,375 s each on 16 vCPUs (AMD EPYC, Intel Xeon).", "r²SCAN+rVV10 single point on a slab in our DFT code, with a search for lower electronic states, 2 runs (128 to 132 atoms): 377 to 574 s each on 16 vCPUs (AMD EPYC, Intel Xeon).", "optB88-vdW single point on a slab in our DFT code, with a search for lower electronic states, 2 runs (128 to 132 atoms): 141 to 170 s each on 16 vCPUs (AMD EPYC, Intel Xeon).", "RPBE single point on a slab in our DFT code, with a search for lower electronic states, 2 runs (128 to 132 atoms): 119 to 142 s each on 16 vCPUs (AMD EPYC, Intel Xeon).", "rev-vdW-DF2 force constants of an adsorbate by finite differences in our DFT code (132 atoms): 1,381 s on 16 vCPUs (Intel Xeon)."]}